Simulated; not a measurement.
{"property": "binding energies and charge levels of a defect pair", "host": "rhombohedral LaAlO₃", "formula": "LaAlO3", "space_group": "R-3c", "defect": "N on a site of O next to an interstitial H", "symbol": "N_O–H_i", "method": "The defects' values and the gaps are calculated by DFT, and not measured. The main ones are the hybrid HSE06's, with PBE0's and r²SCAN's beside them where those were obtained. The program is the DFT code, a plane-wave PAW code, at 420 eV, with one mean-value k-point in each supercell. In every functional the cell is held at r²SCAN's lattice, and the host's sites and the distances between them are r²SCAN's. At each charge r²SCAN relaxed many starts in the small cell (sites, bonds made or broken, spins and random moves), and the best of those in the main cell. HSE06 then relaxed the best few at the charges that might be stable, with further starts where a carrier might settle on one atom. PBE0, whose gap is wider, relaxed HSE06's lowest states again. Charged cells have Kumagai and Oba's correction (Phys. Rev. B 89, 195205), by our own code, with the static permittivity. Band edges are the perfect crystal's in the same functional, a hybrid's from a coarse mesh plus r²SCAN's change to a fine one, and they aren't shifted to the measured gap. A hybrid's band edges have the atoms where its own relaxed perfect supercell has them. As a check of the size, r²SCAN's lowest structures were relaxed again in the large cell. There is no spin–orbit coupling, dispersion term or vibrational energy. Each run's spin is collinear and fixed. Open shells with no net spin were tried only on dangling bonds in a covalent crystal, or where some moments had turned over by themselves. Holes on separate anions were mostly tried only with parallel spins, so their net spin is undecided.", "known_error": "Against 60 measured levels of pairs, most of them in Si and none a deep one in an oxide, this method's HSE06 missed by 0.09 eV on average and by at most 0.42, so close levels or spins may be in the wrong order, and 14 of the 60 came out metastable or at or beyond a band's edge. Against 18 measured binding energies HSE06 missed by 0.21 eV on average and by at most 0.74, nearly always binding too strongly. Other functionals' values weren't checked against measurements. Levels in wide-gap oxides and nitrides are probably less sure, since they move with the share of exact exchange. The large cell moved about 95% of r²SCAN's levels and bindings by 0.09 eV or less, though it tends to move a layered host's further. Searching 61 defects again, with three times the random moves, found a lower state in HSE06 for 5 of them, by 0.2 to 0.5 eV, and at 7 of 183 stable charges.", "definitions": "The two parts are nearest neighbours of their kinds of site, and an interstitial lies beside its partner or on an atom beside it. A binding energy is the separate parts' energy less the pair's, so it's positive where they attract. At a fixed charge the parts share it in the cheapest way that their counted states allow, which may leave a hole (h⁺) or an electron (e⁻) to the crystal. At a given Fermi level each has its own stable charge, and electrons come and go at that level. A neutral defect is the lowest of its neutral state and its charged ones with their carriers given to the crystal, at the band's edge or self-trapped. Each charge has the lowest sites, shape and spin that were found for it, so a level may join states on unlike sites. Levels are thermodynamic. Stable charges, structures and unlabelled values are HSE06's. A level at or just beyond an edge is of a localised state, and may lie inside the real gap, above all where HSE06's is too narrow. Another functional's values are for the same charges, from its own valence band, and may lie outside its own gap. They're left out where no such state was obtained in it, or its lowest isn't counted. A state isn't counted if a carrier has over 30% of its weight spread on the far half of the atoms, so shallow, hydrogen-like levels are missing, and such a donor or acceptor shows as charged across the gap. Nor is one in which the host breaks down at an extreme charge, by joining its anions with more holes than the parts bring or by further atoms leaving their sites, though most that have a milder charge's shape do count, as do most pairs with v_O at +2. Such states weren't searched in full. Where a note says that a state is so much lower as another defect, with its parts further apart or in a distorted cell, that is before any charge correction. A state's energy is its cell's less the perfect cell's, with its electrons exchanged at the valence band's top and no reservoir for its atoms. Its nearest atoms are in Å from its middle. An atom's moment is the spin in its share of the cell, which can be a neighbour's dangling bond's. A small v is a vacancy.", "notes_with_values_in_HSE06_unless_they_name_another_method": ["Some of these results are doubtful; see the notes after them."], "band_gap_eV": {"HSE06": 5.46, "PBE0": 6.2, "r2SCAN": 4.4}, "binding_energies": {"at_fixed_charge": [{"reaction": "N_O(+4) + H_i(+1) → N_O–H_i(+5)", "binding_eV": {"HSE06": -0.46, "PBE0": -0.46, "r2SCAN": -0.35}}, {"reaction": "N_O(+3) + H_i(+1) → N_O–H_i(+4)", "binding_eV": {"HSE06": -0.31, "PBE0": -0.31, "r2SCAN": -0.26, "r2SCAN_in_the_large_cell": -0.24}}, {"reaction": "N_O(+1) + H_i(+1) → N_O–H_i(+2)", "binding_eV": {"HSE06": 0.5, "PBE0": 0.5, "r2SCAN": 0.16, "r2SCAN_in_the_large_cell": 0.18}}, {"reaction": "N_O(-1) + H_i(+1) → N_O–H_i(0)", "binding_eV": {"HSE06": 1.56, "PBE0": 1.57, "r2SCAN": 1.59, "r2SCAN_in_the_large_cell": 1.59}}, {"reaction": "N_O(-1) + H_i(-1) → N_O–H_i(-2)", "binding_eV": {"HSE06": -0.09, "PBE0": -0.09, "r2SCAN": -0.1, "r2SCAN_in_the_large_cell": -0.08}}], "by_fermi_level_in_HSE06": [{"fermi_level": "the valence band's top", "reaction": "N_O(+4) + H_i(+1) → N_O–H_i(+5)", "binding_eV": {"HSE06": -0.46}}, {"fermi_level": "mid-gap", "reaction": "N_O(-1) + H_i(+1) → N_O–H_i(0)", "binding_eV": {"HSE06": 1.56}}, {"fermi_level": "the conduction band's bottom", "reaction": "N_O(-1) + H_i(-1) → N_O–H_i(-2)", "binding_eV": {"HSE06": -0.09}}], "between_neutral_defects_in_HSE06": {"binding_eV": {"HSE06": 4.96}, "with_their_carriers_in_the_crystal": []}}, "stable_charges_in_HSE06": [5, 4, 2, 0, -2], "charge_transition_levels": [{"transition": "(+5/+4)", "above_valence_band_eV": {"HSE06": 0.35, "PBE0": 0.72, "r2SCAN": -0.04}, "below_conduction_band_in_HSE06_eV": 5.12}, {"transition": "(+4/+2)", "above_valence_band_eV": {"HSE06": 0.96, "PBE0": 1.34, "r2SCAN": 0.1, "r2SCAN_in_the_large_cell": 0.16}, "below_conduction_band_in_HSE06_eV": 4.5}, {"transition": "(+2/0)", "above_valence_band_eV": {"HSE06": 1.07, "PBE0": 1.45, "r2SCAN": 0.23, "r2SCAN_in_the_large_cell": 0.24}, "below_conduction_band_in_HSE06_eV": 4.39}, {"transition": "(0/-2)", "above_valence_band_eV": {"HSE06": 5.12, "PBE0": 5.52, "r2SCAN": 4.29, "r2SCAN_in_the_large_cell": 4.28}, "below_conduction_band_in_HSE06_eV": 0.34}], "levels_of_metastable_charges_between": [{"transition": "(+4/+3)", "above_valence_band_eV": {"HSE06": 1.08, "r2SCAN": 0.14}, "below_conduction_band_in_HSE06_eV": 4.38}, {"transition": "(+3/+2)", "above_valence_band_eV": {"HSE06": 0.85, "r2SCAN": 0.06}, "below_conduction_band_in_HSE06_eV": 4.62}, {"transition": "(+2/+1)", "above_valence_band_eV": {"HSE06": 1.13, "r2SCAN": 0.05}, "below_conduction_band_in_HSE06_eV": 4.33}, {"transition": "(+1/0)", "above_valence_band_eV": {"HSE06": 1.01, "r2SCAN": 0.41}, "below_conduction_band_in_HSE06_eV": 4.46}], "parts_alone": {"N_O": {"stable_charges_in_HSE06": [4, 3, 0, -1], "charge_transition_levels": [{"transition": "(+4/+3)", "above_valence_band_eV": {"HSE06": 0.5, "PBE0": 0.88, "r2SCAN": 0.05}, "below_conduction_band_in_HSE06_eV": 4.97}, {"transition": "(+3/0)", "above_valence_band_eV": {"HSE06": 1.33, "PBE0": 1.71, "r2SCAN": 0.42, "r2SCAN_in_the_large_cell": 0.46}, "below_conduction_band_in_HSE06_eV": 4.13}, {"transition": "(0/-1)", "above_valence_band_eV": {"HSE06": 1.95, "PBE0": 2.34, "r2SCAN": 1.26, "r2SCAN_in_the_large_cell": 1.26}, "below_conduction_band_in_HSE06_eV": 3.52}], "levels_of_metastable_charges_between": [{"transition": "(+3/+2)", "above_valence_band_eV": {"HSE06": 1.35, "PBE0": 1.72, "r2SCAN": 0.37, "r2SCAN_in_the_large_cell": 0.42}, "below_conduction_band_in_HSE06_eV": 4.12}, {"transition": "(+2/+1)", "above_valence_band_eV": {"HSE06": 1.39, "PBE0": 1.76, "r2SCAN": 0.25, "r2SCAN_in_the_large_cell": 0.31}, "below_conduction_band_in_HSE06_eV": 4.08}, {"transition": "(+1/0)", "above_valence_band_eV": {"HSE06": 1.26, "PBE0": 1.64, "r2SCAN": 0.63, "r2SCAN_in_the_large_cell": 0.63}, "below_conduction_band_in_HSE06_eV": 4.21}]}, "H_i": {"stable_charges_in_HSE06": [1, -1], "charge_transition_levels": [{"transition": "(+1/-1)", "above_valence_band_eV": {"HSE06": 4.3, "PBE0": 4.69, "r2SCAN": 3.44, "r2SCAN_in_the_large_cell": 3.45}, "below_conduction_band_in_HSE06_eV": 1.16}], "levels_of_metastable_charges_between": [{"transition": "(+1/0)", "above_valence_band_eV": {"HSE06": 5.34, "r2SCAN": 4.36}, "below_conduction_band_in_HSE06_eV": 0.12}, {"transition": "(0/-1)", "above_valence_band_eV": {"HSE06": 3.26, "r2SCAN": 2.52}, "below_conduction_band_in_HSE06_eV": 2.21}]}}, "states": [{"method": "HSE06", "charge": 6, "stable_for_fermi_levels_eV": null, "net_spin_μB": 0, "structure": "One O lies between the sites, with 1 N at 1.30 Å, 1 Al at 1.84 Å, 1 O at 2.09 Å and 2 La at 2.65 to 2.74 Å. One H lies between the sites, with 1 O at 0.97 Å. One N lies between the sites, with 2 O at 1.22 to 1.30 Å, 1 Al at 2.26 Å and 2 La at 2.48 to 2.64 Å. A 6-fold site of O is empty, 1.10 Å from the O, 4.00 Å from the H and 1.66 Å from the N. A 6-fold site of O is empty, 1.65 Å from the O, 2.99 Å from the H and 2.56 Å from the N. The two empty sites are 2.68 Å apart. Of the host's other atoms, these have drawn together: O–La from 2.85 to 2.37 Å. Of the host's other atoms, these have drawn apart: O–Al from 1.90 to 2.54 Å.", "energy_eV": {"HSE06": 165.081}, "of_which_Kumagai_Oba_correction_eV": 2.494}, {"method": "HSE06", "charge": 5, "stable_for_fermi_levels_eV": [0.0, 0.35], "net_spin_μB": 1, "structure": "One N lies between the sites, with 2 O at 1.30 to 1.38 Å, 1 Al at 2.05 Å and 2 La at 2.48 to 2.75 Å. One H lies between the sites, with 1 O at 0.98 Å. A 6-fold site of O is empty, 1.53 Å from the N and 2.26 Å from the H. Those two atoms are 2.28 Å apart. Of the host's other atoms, these have drawn apart: O–Al from 1.90 to 2.75 Å. Its largest moments, in μB, are 0.53 on N, 0.20 on O and 0.14 on O.", "energy_eV": {"HSE06": 164.898}, "of_which_Kumagai_Oba_correction_eV": 1.797, "nearest_atoms": ["N -0.13 0.82 0.64", "H -0.63 -0.40 -1.22", "O -0.47 -1.31 -1.52", "O -0.37 2.10 0.58", "O -0.26 0.43 1.96", "O -1.58 1.00 -1.52", "Al -1.87 -0.38 -2.80", "Al 1.40 1.28 1.93", "Al 0.99 -2.16 -0.55", "La -2.17 -0.60 0.61", "La 1.04 1.25 -1.81", "O -0.31 -2.65 0.66", "O 2.10 -1.01 -1.49", "O 2.31 -2.48 0.66", "O -0.36 0.26 -3.75", "O 2.21 0.02 2.73", "O 2.37 1.75 0.60", "O -3.19 -1.14 -1.65", "La 0.92 -2.11 2.83", "Al -1.88 2.69 -0.62", "La 3.75 -0.46 0.55", "O -3.01 1.81 0.63", "O 1.09 2.62 2.93", "O -1.89 -1.91 -3.84", "La -1.88 2.77 2.80", "La 0.92 -1.97 -3.87"]}, {"method": "HSE06", "charge": 4, "stable_for_fermi_levels_eV": [0.35, 0.96], "net_spin_μB": 0, "structure": "One H lies between the sites, with 1 O at 0.96 Å. One N lies between the sites, with 2 O at 1.43 to 1.47 Å, 1 Al at 1.82 Å and 2 La at 2.41 to 2.69 Å. A 6-fold site of O is empty, 2.80 Å from the H and 1.48 Å from the N. Those two atoms are 3.48 Å apart. Of the host's other atoms, these have drawn apart: Al–O from 1.90 to 2.50 Å.", "energy_eV": {"HSE06": 165.245}, "of_which_Kumagai_Oba_correction_eV": 1.05, "nearest_atoms": ["H -0.12 -1.35 -1.53", "N 0.00 0.43 1.46", "O -0.05 -2.03 -2.22", "O -0.03 -0.74 2.28", "O -0.81 1.44 2.14", "Al -1.71 0.12 0.92", "O -1.42 -1.18 -0.22", "Al 1.49 1.89 -1.11", "Al -1.40 -2.90 -1.00", "O 1.26 0.18 -1.83", "Al 1.42 -1.23 -3.23", "La -1.45 0.44 -2.31", "La 1.59 1.98 2.39", "La 1.59 -1.33 0.18", "O -0.10 2.43 -1.99", "O 0.11 -3.37 0.10", "O 1.23 3.31 0.07", "O -2.49 1.34 -0.03", "O 2.77 1.19 0.07", "O -2.75 -2.27 -2.19", "O 2.66 -0.44 2.21", "O 2.63 -2.15 -2.09", "O 0.13 -0.31 -4.28", "La -1.31 3.53 0.06", "Al 1.47 -1.28 3.42", "O -2.84 -0.46 2.08"], "next_state_found": {"method": "HSE06", "higher_by_eV": {"HSE06": 0.03}, "net_spin_μB": 0, "structure": "One H lies between the sites, with 1 O at 0.97 Å. One N lies between the sites, with 2 O at 1.43 to 1.47 Å, 1 Al at 1.87 Å and 2 La at 2.46 to 2.70 Å. A 6-fold site of O is empty, 2.10 Å from the H and 1.41 Å from the N. Those two atoms are 1.93 Å apart. Of the host's other atoms, these have drawn apart: Al–O from 1.90 to 2.63 Å."}}, {"method": "HSE06", "charge": 3, "stable_for_fermi_levels_eV": null, "net_spin_μB": 1, "structure": "One O lies between the sites, with 1 N at 1.38 Å, 1 H at 1.67 Å, 1 Al at 1.93 Å and 2 La at 2.45 to 2.48 Å. One H lies between the sites, with 1 O at 0.97 Å. One N lies on a 6-fold site of O, with 1 O at 1.38 Å, 2 Al at 2.01 Å and 2 La at 2.76 to 2.78 Å. A 6-fold site of O is empty, 1.32 Å from the O, 2.59 Å from the H and 2.61 Å from the N. Its largest moments, in μB, are 0.68 on N and 0.17 on O.", "energy_eV": {"HSE06": 166.329}, "of_which_Kumagai_Oba_correction_eV": 0.659}, {"method": "HSE06", "charge": 2, "stable_for_fermi_levels_eV": [0.96, 1.07], "net_spin_μB": 0, "structure": "One O lies between the sites, with 1 N at 1.49 Å, 1 Al at 1.87 Å, 1 H at 1.97 Å and 2 La at 2.38 to 2.48 Å. One N lies on a 6-fold site of O, with 1 H at 1.02 Å, 1 O at 1.49 Å, 2 Al at 1.95 to 2.24 Å and 2 La at 2.62 to 2.71 Å. One H lies between the sites, with 1 N at 1.02 Å, 2 O at 1.87 to 1.97 Å and 1 Al at 2.04 Å. A 6-fold site of O is empty, 1.10 Å from the O, 2.54 Å from the N and 2.99 Å from the H.", "energy_eV": {"HSE06": 167.174}, "of_which_Kumagai_Oba_correction_eV": 0.281, "nearest_atoms": ["O -0.15 -0.46 0.35", "N 0.09 0.29 -0.92", "H -0.08 1.26 -0.63", "Al 1.68 -0.17 0.11", "O -1.07 2.82 -0.92", "Al -1.44 1.37 -2.15", "Al -1.42 -1.79 2.38", "O 1.34 1.43 1.12", "O 0.20 -2.45 3.09", "La -1.40 1.46 1.30", "La -1.43 -1.83 -1.11", "La 1.50 3.05 -0.98", "O 2.58 -0.93 1.44", "O -1.38 -3.15 1.11", "O 1.69 -1.79 -0.91", "O -1.09 -0.20 3.31", "La 1.44 -3.35 1.16", "O -2.59 0.61 -0.90", "O 0.01 2.00 -3.17", "La 1.44 -0.22 -3.21", "La 1.43 -0.14 3.46", "O -2.72 -0.91 1.38", "O -1.52 -0.14 -3.24", "O 2.95 0.59 -0.86", "O -0.02 3.77 1.36", "O 0.00 -2.39 -3.02"], "next_state_found": {"method": "HSE06", "higher_by_eV": {"HSE06": 0.17}, "net_spin_μB": 0, "structure": "One H lies between the sites, with 1 O at 1.00 Å. One N lies 0.38 Å from a 6-fold site of O, with 1 O at 1.56 Å, 1 H at 1.63 Å, 2 Al at 1.93 to 2.15 Å and 2 La at 2.58 to 2.75 Å. Those two atoms are 1.63 Å apart. Of the host's other atoms, these have drawn apart: O–Al from 1.90 to 2.67 Å."}}, {"method": "HSE06", "charge": 1, "stable_for_fermi_levels_eV": null, "net_spin_μB": 1, "structure": "One N lies on a 6-fold site of O, with 1 H at 1.02 Å, 2 Al at 1.99 to 2.03 Å and 2 La at 2.61 to 2.66 Å. One H lies between the sites, with 1 N at 1.02 Å, 2 O at 1.85 to 2.20 Å and 1 Al at 2.02 Å. Those two atoms are 1.02 Å apart. Its largest moments, in μB, are 0.68 on N.", "energy_eV": {"HSE06": 168.306}, "of_which_Kumagai_Oba_correction_eV": 0.072}, {"method": "HSE06", "charge": 0, "stable_for_fermi_levels_eV": [1.07, 5.12], "net_spin_μB": 0, "structure": "One N lies on a 6-fold site of O, with 1 H at 1.00 Å, 2 Al at 1.96 Å and 2 La at 2.48 to 2.59 Å. One H lies between the sites, with 1 N at 1.00 Å, 2 O at 2.04 to 2.06 Å, 2 Al at 2.10 to 2.12 Å and 2 La at 2.30 to 2.32 Å. Those two atoms are 1.00 Å apart.", "energy_eV": {"HSE06": 169.313}, "of_which_Kumagai_Oba_correction_eV": 0, "nearest_atoms": ["N -0.04 -0.43 -0.26", "H 0.04 0.43 0.26", "Al 1.40 -1.03 0.92", "Al -1.36 0.56 -1.32", "O 1.14 0.58 1.97", "O -1.09 2.09 -0.16", "La 1.45 2.20 -0.22", "La -1.39 0.57 2.08", "La -1.33 -2.54 -0.17", "La 1.37 -0.95 -2.36", "O 2.68 -0.06 -0.15", "O -1.57 -0.95 -2.45", "O 1.63 -2.59 -0.13", "O 0.07 1.22 -2.44", "O 0.13 -1.95 2.03", "O -2.79 -0.05 -0.20", "O 0.09 3.08 2.05", "O 0.09 -3.11 -2.31"], "next_state_found": {"method": "HSE06", "higher_by_eV": {"HSE06": 0.06}, "net_spin_μB": 0, "structure": "One H lies between the sites, with 1 N at 1.01 Å, 3 O at 2.12 to 2.48 Å, 2 Al at 2.15 to 2.33 Å and 2 La at 2.22 to 2.23 Å. One N lies on a 6-fold site of O, with 1 H at 1.01 Å, 2 Al at 1.94 to 1.96 Å and 2 La at 2.65 Å. Those two atoms are 1.01 Å apart."}}, {"method": "HSE06", "charge": -2, "stable_for_fermi_levels_eV": [5.12, 5.46], "net_spin_μB": 0, "structure": "One H lies between the sites, with 2 La at 1.96 Å and 4 O at 2.03 to 2.23 Å. One N lies on a 6-fold site of O, with 2 Al at 1.90 Å and 4 La at 2.43 to 2.75 Å. Those two atoms are 3.67 Å apart.", "energy_eV": {"HSE06": 179.559}, "of_which_Kumagai_Oba_correction_eV": 0.227, "nearest_atoms": ["H 1.59 0.74 0.52", "N -1.59 -0.74 -0.52", "Al -1.41 0.81 0.56", "Al -1.43 -2.29 -1.62", "La 1.28 2.32 1.64", "La 1.15 -0.82 -0.59", "O 2.84 0.06 1.97", "O 2.85 1.88 -0.62", "O -0.10 1.59 -0.64", "O -0.11 -0.06 1.71", "Al 3.97 0.81 0.57", "La -4.02 -0.74 -0.52", "La -1.38 -2.23 1.61", "La -1.38 0.79 -2.65", "Al 1.30 2.39 -1.63", "Al 1.30 -0.74 2.78", "O -0.08 -1.43 -2.72", "O -0.06 -3.04 -0.47", "O -2.77 -1.70 -2.83", "O -2.79 0.23 1.79", "O -2.75 -3.26 -0.64", "O -2.77 1.77 -0.41", "O 3.73 -0.72 -0.50", "O 1.48 -2.27 1.65", "O 1.48 0.82 -2.70", "O 4.19 2.36 1.65"], "next_state_found": {"method": "HSE06", "higher_by_eV": {"HSE06": 0.05}, "net_spin_μB": 0, "structure": "One H lies between the sites, with 2 La at 1.95 Å and 4 O at 2.08 to 2.18 Å. One N lies on a 6-fold site of O, with 2 Al at 1.90 Å and 3 La at 2.43 to 2.63 Å. Those two atoms are 3.34 Å apart."}}], "search": {"charges_tried": [-4, -3, -2, -1, 0, 1, 2, 3, 4, 5, 6, 7, 8], "r2SCAN_relaxations_in_the_small_cell": 797, "r2SCAN_relaxations_in_the_main_cell": 77, "HSE06_relaxations": 41}, "host_crystal": {"lattice": "relaxed in r²SCAN", "primitive_cell_Å": ["-2.6840 1.5496 4.3700", "-2.6840 -1.5496 -4.3700", "0.0000 -3.0992 4.3700"], "atoms_Å": ["La -2.6840 -1.5496 -1.0925", "La -2.6840 -1.5496 5.4625", "Al 0.0000 0.0000 0.0000", "Al -2.6840 -1.5496 2.1850", "O -2.8458 0.0000 3.2775", "O -2.5221 -3.0992 1.0925", "O -3.9450 -2.4646 3.2775", "O -1.4229 -0.6346 1.0925", "O -1.2610 -2.1842 3.2775", "O -4.1069 -0.9150 1.0925"], "static_permittivity_in_r2SCAN_xx_yy_zz": [25.7, 25.7, 28.8], "supercells": {"small": {"atoms": 80, "nearest_image_Å": 10.7}, "main": {"atoms": 160, "nearest_image_Å": 13.1, "matrix": [[-1, 1, -1], [-1, 1, 3], [3, 1, -1]], "k_point": [0.23, -0.23, -0.25]}, "large": {"atoms": 330, "nearest_image_Å": 16.1}}}, "notes_on_the_results": {"notes_with_values_in_HSE06_unless_they_name_another_method": ["N_O–H_i(+5) was, in HSE06, 0.39 eV lower in a cell that had distorted as a whole, which isn't counted.", "N_O–H_i(+2) has more of the host's atoms off their sites than at 0, so its further carriers may be held by the rearranged host as much as by the defect.", "N_O(+4) was, in HSE06, 0.27 eV lower in a cell that had distorted as a whole, which isn't counted.", "N_O(+1) has another spin within 0.1 eV, so its spin is undecided."]}, "run_times": ["search of many r²SCAN relaxations, four at a time, in the small cell, 16 runs (80 to 81 atoms): 575 to 2,001 s each on 16 vCPUs (AMD EPYC, Intel Xeon).", "r²SCAN relaxation, in the main cell, 78 runs: 46 to 660 s each on 8 vCPUs (AMD EPYC, Intel Xeon).", "HSE06 band edges, in the primitive cell (10 atoms): 12 s on 32 vCPUs (AMD EPYC).", "r²SCAN band edges, in the primitive cell, 2 runs (10 atoms): 6 to 11 s each on 32 vCPUs (AMD EPYC).", "HSE06 relaxation, in the main cell, 42 runs: 6 to 29 s each on one H100.", "HSE06 relaxation, in the main cell, which ended unfinished, 2 runs: 18 to 46 s each on one H100.", "r²SCAN relaxation, in the large cell, 6 runs: 5 to 17 s each on one H100.", "PBE0 relaxation, in the main cell, 6 runs: 6 to 15 s each on one H100.", "PBE0 band edges, in the primitive cell (10 atoms): 12 s on 32 vCPUs (AMD EPYC).", "HSE06 band edges, in the primitive cell (10 atoms): 35 s on 16 vCPUs (Intel Xeon).", "PBE0 band edges, in the primitive cell (10 atoms): 26 s on 16 vCPUs (Intel Xeon)."]}